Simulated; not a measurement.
{"material": "amorphous SiO₂/largely crystalline HfO₂ with an oxide layer of 50% Ta and 50% V", "family": "dipole layers between amorphous silica and largely crystalline hafnia", "design": {"dopant": "Ta", "codopant": "V", "share": 50}, "added_cations_1e14_per_cm2": {"Ta": 3.63, "V": 3.63}, "method": "Learned potentials made this structure. NEP89 quenched the two films, and PET-MAD relaxed them, and then, with every mass set to 25 u, melted the middle of the stack at 5000 K, held it at 3200 K for 4.5 ps, cooled it to 1400 K in 9 ps and then to 100 K, and relaxed it. r²SCAN at 500 eV (PAW, Γ point, dipole correction) then relaxed it for up to 12 steps, towards 0.12 eV/Å. Atoms tagged 0 stayed where the potentials put them, and those tagged 2 moved as one body. The undoped stacks' and crystalline oxides' values were calculated beforehand in the DFT code, with the same PAW files. A threshold shift is the vacuum step of a blank, which is the same stack with a layer of HfO₂, less this stack's.", "check_against_measurements": "This method missed its check: for six elements, differences between mean shifts were 0.32 V off, where 0.25 was allowed and predicting no change gives 0.44. That supports a large change's direction, and not its size. The other quantities are unchecked. No measured shift was compared for V.", "limits": "There is no silicon channel, gate metal or fixed charge, and the layer was put at the interface by hand. The potentials have no explicit long-range electrostatics. PET-MAD's energies favour large dipoles more than r²SCAN's do, so it probably exaggerates differences between layers. The slab's free faces can set its gap. The melt's height is fixed by an assumed volume for each oxide, which the added thickness mostly repeats.", "note": "This is one small glass. Its step scatters from glass to glass by 0.6 to 1.2 V, depending on the layer, so only the mean of many is a prediction. A state's shares are as the DFT code divides it among the atoms, and another division would give other shares.", "zero_of_the_shifts": "The blank only adds HfO₂ to HfO₂, which should shift nothing, yet its vacuum step lies 0.26 ± 0.05 V from that of the stack with no layer, for an unknown cause. So the zero of these shifts is unsure by about that much, and those from the blank were mostly more negative than the measured ones.", "threshold_shift_of_all_cells_V": {"mean": -0.324, "standard_error": 0.056, "cells": 124, "mean_from_the_stack_with_no_layer": -0.07}, "r2SCAN": {"vacuum_step_hafnia_less_silica_eV": -0.465, "slab_gap_eV": 2.556, "highest_filled_state_shares": {"O": 0.95, "Si": 0.0, "Hf": 0.05, "Ta": 0.0, "V": 0.0}, "lowest_empty_state_shares": {"O": 0.24, "Si": 0.0, "Hf": 0.03, "Ta": 0.0, "V": 0.73}, "threshold_shift_V": 0.011, "largest_force_left_eV_per_angstrom": 0.104, "dopants": {"Ta": {"effective_coordination_number": 4.84, "oxygen_bond_angstrom": 1.93, "share_of_its_oxygens_on_Si": 0.18, "share_of_its_oxygens_on_Hf": 0.59}, "V": {"effective_coordination_number": 3.72, "oxygen_bond_angstrom": 1.708, "share_of_its_oxygens_on_Si": 0.2, "share_of_its_oxygens_on_Hf": 0.47}}, "Si_O_Si_bridges": 44, "oxygens_on_one_Si": 8, "O_O_bonds": 0}, "structure_from_the_learned_potentials": {"cell_angstrom": [10.5, 10.5, 30.0], "elements": "O O Si Si Si O O O Si O O Si O O Si O Si O Si Si O O O O O Si O Si O O O O Si O Si Si O O Si O O O O Si O O O O O O Si O O Si O O O O O O Si O Si O Si Si O O O Si Si O O O O O O O Hf O O Hf O Hf O Hf Hf O Hf O Hf Hf O O Hf O O O Hf O O O O O O Hf O O Hf O O Hf O O Hf O Hf O Hf O Hf Hf Hf O Hf O Hf O O O Hf O O O O O O O O O Hf O O Hf Ta V O O O O O O O O O O O O O O Ta O O O O V V Ta V O O Ta", "tags": "1110001110011001101110100001111000000010001001111010111100111110101110002211112111212211122112112221222112211121111121111221221112121211221111121111111111111111111111111111", "positions_angstrom": [[4.584, 9.853, 10.643], [9.609, 0.708, 10.584], [0.974, 6.941, 11.031], [5.177, 0.056, 6.835], [10.236, 8.836, 7.221], [8.065, 0.122, 8.534], [8.53, 4.441, 13.455], [1.857, 0.33, 10.649], [6.85, 2.733, 10.886], [1.141, 4.42, 7.614], [4.697, 5.555, 5.654], [9.855, 3.564, 13.515], [8.405, 2.987, 10.377], [2.021, 5.082, 5.25], [1.091, 3.98, 6.048], [1.167, 8.515, 11.271], [4.614, 9.505, 12.215], [6.965, 6.523, 6.798], [9.067, 10.018, 9.649], [4.88, 4.849, 9.489], [1.318, 6.379, 9.539], [5.476, 10.496, 8.398], [8.142, 6.796, 9.19], [4.266, 1.364, 6.436], [8.49, 2.088, 6.805], [3.159, 6.142, 5.78], [2.283, 10.496, 5.464], [4.982, 0.649, 9.776], [3.539, 4.905, 14.602], [0.812, 2.493, 9.781], [5.048, 6.264, 10.306], [9.384, 10.019, 6.425], [2.674, 8.983, 5.978], [4.204, 9.258, 6.555], [2.622, 1.268, 6.448], [8.585, 3.684, 6.461], [8.774, 4.814, 7.642], [2.877, 6.382, 7.367], [2.121, 1.472, 9.561], [6.706, 0.15, 6.228], [2.934, 7.616, 5.096], [1.292, 8.655, 6.81], [0.69, 4.427, 13.88], [8.154, 0.487, 6.956], [1.854, 2.555, 5.87], [8.439, 8.936, 10.663], [3.266, 4.646, 9.26], [9.762, 10.229, 15.62], [5.786, 3.839, 10.388], [9.471, 7.399, 7.028], [6.028, 1.503, 13.575], [7.084, 4.106, 5.87], [7.321, 6.836, 11.626], [9.897, 2.297, 10.659], [6.329, 1.328, 10.318], [5.075, 7.971, 12.384], [10.009, 3.853, 5.615], [5.543, 4.683, 8.018], [3.089, 9.634, 12.736], [0.447, 1.621, 17.187], [8.493, 7.315, 10.67], [4.857, 2.193, 14.435], [1.699, 9.881, 11.931], [2.164, 1.002, 8.008], [5.726, 6.634, 11.745], [2.068, 5.464, 8.43], [10.268, 2.85, 12.119], [3.746, 1.751, 9.779], [6.701, 2.542, 12.506], [8.352, 6.4, 7.66], [6.032, 5.204, 6.544], [10.206, 9.215, 8.801], [9.323, 3.26, 23.259], [1.818, 10.12, 22.64], [9.637, 10.355, 19.113], [2.769, 8.148, 21.184], [6.807, 6.685, 17.085], [3.888, 0.12, 18.113], [3.26, 8.521, 23.089], [7.665, 6.563, 19.756], [7.706, 4.342, 21.331], [0.662, 10.069, 17.649], [9.902, 8.604, 24.904], [5.868, 3.73, 22.01], [1.848, 1.526, 24.565], [3.029, 1.484, 22.902], [8.885, 8.185, 19.341], [5.009, 5.656, 22.052], [0.932, 6.694, 17.39], [4.077, 3.302, 23.055], [8.635, 1.341, 23.055], [0.36, 10.476, 20.945], [4.594, 8.308, 17.43], [6.759, 4.677, 23.8], [5.851, 10.45, 21.862], [1.7, 10.032, 19.386], [9.714, 6.954, 23.018], [7.161, 7.667, 24.83], [5.885, 6.541, 23.879], [2.164, 5.104, 18.081], [9.828, 10.096, 22.764], [1.453, 3.476, 22.766], [1.929, 8.572, 24.719], [6.714, 1.918, 22.416], [2.707, 2.957, 19.107], [0.574, 6.847, 24.479], [1.672, 6.736, 22.78], [1.582, 1.581, 21.246], [8.819, 4.813, 19.7], [2.53, 5.072, 20.891], [1.841, 4.951, 24.788], [3.387, 8.686, 19.272], [4.611, 6.695, 19.541], [1.443, 6.82, 15.347], [8.207, 1.446, 19.22], [4.278, 1.262, 21.163], [8.668, 5.164, 23.02], [2.599, 3.076, 16.194], [1.277, 3.457, 20.689], [5.046, 3.734, 20.009], [1.02, 6.798, 20.811], [2.972, 5.097, 23.08], [0.46, 3.309, 24.46], [4.527, 9.826, 15.325], [8.331, 8.464, 23.425], [9.844, 1.344, 24.747], [6.104, 7.436, 20.86], [10.275, 5.014, 21.268], [6.411, 1.032, 19.83], [7.328, 10.257, 23.423], [4.565, 1.768, 19.191], [9.864, 5.135, 24.8], [9.27, 1.425, 21.063], [5.345, 8.312, 22.642], [7.376, 6.794, 22.446], [5.059, 9.186, 20.323], [3.89, 6.687, 24.14], [4.256, 10.445, 23.327], [7.32, 6.623, 14.5], [10.364, 8.426, 20.76], [0.603, 0.908, 14.801], [9.886, 2.421, 14.641], [7.986, 3.306, 18.759], [0.636, 10.194, 24.353], [1.193, 3.407, 17.456], [6.35, 8.192, 17.105], [1.915, 6.263, 12.19], [4.573, 4.838, 17.405], [10.099, 6.361, 19.077], [5.086, 2.338, 17.275], [7.311, 1.104, 14.537], [10.089, 8.321, 17.585], [5.652, 5.392, 12.788], [7.581, 8.958, 21.092], [6.224, 4.3, 15.293], [0.172, 4.778, 16.744], [5.57, 0.111, 12.899], [1.977, 7.197, 19.112], [0.034, 3.472, 19.16], [2.082, 0.176, 15.935], [4.544, 3.471, 15.904], [7.857, 0.86, 17.214], [7.186, 8.896, 18.405], [7.172, 9.151, 15.738], [9.881, 6.681, 11.223], [8.011, 0.113, 15.758], [3.535, 9.781, 16.561], [2.011, 5.687, 14.023], [6.962, 5.176, 13.997], [0.753, 0.062, 13.053], [2.172, 8.627, 17.193], [3.871, 5.024, 19.084]]}, "structure_after_r2SCAN": {"cell_angstrom": [10.5, 10.5, 30.0], "elements": "O O Si Si Si O O O Si O O Si O O Si O Si O Si Si O O O O O Si O Si O O O O Si O Si Si O O Si O O O O Si O O O O O O Si O O Si O O O O O O Si O Si O Si Si O O O Si Si O O O O O O O Hf O O Hf O Hf O Hf Hf O Hf O Hf Hf O O Hf O O O Hf O O O O O O Hf O O Hf O O Hf O O Hf O Hf O Hf O Hf Hf Hf O Hf O Hf O O O Hf O O O O O O O O O Hf O O Hf Ta V O O O O O O O O O O O O O O Ta O O O O V V Ta V O O Ta", "tags": "1110001110011001101110100001111000000010001001111010111100111110101110002211112111212211122112112221222112211121111121111221221112121211221111121111111111111111111111111111", "positions_angstrom": [[4.552, 9.711, 10.605], [9.57, 0.618, 10.629], [0.936, 6.877, 11.056], [5.177, 0.056, 6.835], [10.236, 8.836, 7.221], [8.065, 0.122, 8.534], [8.394, 4.172, 13.528], [1.82, 0.234, 10.648], [6.787, 2.618, 10.926], [1.141, 4.42, 7.614], [4.697, 5.555, 5.654], [9.776, 3.382, 13.582], [8.345, 2.883, 10.432], [2.021, 5.082, 5.25], [1.091, 3.98, 6.048], [1.068, 8.454, 11.316], [4.572, 9.354, 12.181], [6.965, 6.523, 6.798], [9.036, 9.965, 9.652], [4.866, 4.772, 9.485], [1.327, 6.366, 9.552], [5.476, 10.496, 8.398], [8.108, 6.758, 9.189], [4.266, 1.364, 6.436], [8.49, 2.088, 6.805], [3.159, 6.142, 5.78], [2.283, 10.496, 5.464], [4.946, 0.552, 9.802], [3.392, 4.59, 14.609], [0.766, 2.404, 9.819], [5.05, 6.163, 10.32], [9.384, 10.019, 6.425], [2.674, 8.983, 5.978], [4.204, 9.258, 6.555], [2.622, 1.268, 6.448], [8.585, 3.684, 6.461], [8.774, 4.814, 7.642], [2.877, 6.382, 7.367], [2.088, 1.398, 9.585], [6.706, 0.15, 6.228], [2.934, 7.616, 5.096], [1.292, 8.655, 6.81], [0.542, 4.355, 13.874], [8.154, 0.487, 6.956], [1.854, 2.555, 5.87], [8.4, 8.865, 10.642], [3.251, 4.599, 9.235], [9.664, 9.961, 15.545], [5.744, 3.712, 10.355], [9.471, 7.399, 7.028], [5.97, 1.308, 13.584], [7.084, 4.106, 5.87], [7.299, 6.748, 11.648], [9.847, 2.204, 10.701], [6.293, 1.196, 10.382], [5.022, 7.824, 12.394], [10.009, 3.853, 5.615], [5.543, 4.683, 8.018], [3.057, 9.5, 12.71], [0.329, 1.234, 17.163], [8.455, 7.246, 10.679], [4.748, 1.91, 14.44], [1.657, 9.809, 11.951], [2.164, 1.002, 8.008], [5.712, 6.505, 11.769], [2.068, 5.464, 8.43], [10.203, 2.711, 12.172], [3.714, 1.658, 9.835], [6.57, 2.426, 12.542], [8.352, 6.4, 7.66], [6.032, 5.204, 6.544], [10.206, 9.215, 8.801], [9.097, 2.842, 23.261], [1.591, 9.703, 22.642], [9.463, 9.975, 19.108], [2.549, 7.725, 21.192], [6.656, 6.4, 17.074], [3.703, -0.266, 18.168], [3.034, 8.103, 23.09], [7.442, 6.183, 19.734], [7.473, 3.946, 21.323], [0.516, 9.671, 17.655], [9.676, 8.187, 24.905], [5.648, 3.316, 22.028], [1.622, 1.108, 24.567], [2.803, 1.066, 22.904], [8.676, 7.797, 19.328], [4.78, 5.237, 22.062], [0.738, 6.325, 17.393], [3.851, 2.885, 23.056], [8.409, 0.924, 23.056], [0.136, 10.065, 20.953], [4.434, 7.928, 17.444], [6.533, 4.259, 23.801], [5.625, 10.041, 21.871], [1.5, 9.615, 19.424], [9.488, 6.536, 23.019], [6.935, 7.25, 24.832], [5.659, 6.123, 23.88], [1.969, 4.71, 18.044], [9.602, 9.678, 22.765], [1.227, 3.058, 22.767], [1.703, 8.154, 24.72], [6.491, 1.506, 22.423], [2.48, 2.571, 19.095], [0.348, 6.429, 24.48], [1.445, 6.318, 22.782], [1.357, 1.169, 21.239], [8.587, 4.426, 19.693], [2.293, 4.656, 20.874], [1.614, 4.534, 24.79], [3.173, 8.272, 19.292], [4.393, 6.307, 19.562], [1.363, 6.56, 15.395], [7.998, 1.038, 19.219], [4.06, 0.879, 21.168], [8.442, 4.746, 23.021], [2.393, 2.699, 16.129], [1.041, 3.036, 20.683], [4.812, 3.356, 20.012], [0.794, 6.383, 20.817], [2.746, 4.679, 23.081], [0.234, 2.891, 24.461], [4.512, 9.525, 15.433], [8.104, 8.046, 23.427], [9.618, 0.926, 24.748], [5.887, 7.031, 20.869], [10.039, 4.598, 21.261], [6.198, 0.65, 19.817], [7.102, 9.84, 23.424], [4.363, 1.398, 19.204], [9.638, 4.717, 24.802], [9.05, 1.026, 21.066], [5.119, 7.894, 22.643], [7.147, 6.385, 22.446], [4.857, 8.788, 20.326], [3.664, 6.27, 24.142], [4.03, 10.027, 23.328], [7.238, 6.338, 14.587], [10.147, 8.018, 20.752], [0.568, 0.719, 14.917], [9.886, 2.256, 14.715], [7.77, 2.898, 18.78], [0.41, 9.776, 24.354], [0.999, 3.066, 17.441], [6.193, 7.904, 17.056], [1.861, 6.175, 12.204], [4.372, 4.489, 17.422], [9.88, 5.971, 19.068], [4.864, 1.99, 17.275], [7.259, 0.895, 14.52], [9.922, 7.954, 17.577], [5.603, 5.246, 12.786], [7.375, 8.549, 21.077], [6.035, 4.045, 15.317], [-0.022, 4.438, 16.715], [5.545, -0.072, 12.873], [1.775, 6.764, 19.128], [-0.171, 3.099, 19.12], [1.971, -0.273, 15.973], [4.355, 3.149, 15.912], [7.76, 0.528, 17.187], [7.016, 8.599, 18.368], [7.092, 8.865, 15.712], [9.843, 6.594, 11.203], [7.927, -0.177, 15.708], [3.442, 9.394, 16.614], [1.942, 5.51, 14.023], [6.833, 4.914, 14.056], [0.778, 0.017, 13.104], [2.041, 8.246, 17.278], [3.648, 4.648, 19.101]]}, "run_times": ["melt and quench of 2 cells with the learned potential PET-MAD, 64 runs (172 atoms): 1,992 to 7,139 s each on 4 vCPUs (AMD EPYC, Intel Xeon).", "r²SCAN relaxation, 128 runs (172 atoms): 123 to 1,000 s each on 16 vCPUs (AMD EPYC, Intel Xeon).", "HSE06 single point, 4 runs (172 atoms): 624 to 1,039 s each on 16 vCPUs (AMD EPYC, Intel Xeon)."]}